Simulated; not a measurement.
{"formula": "CuInCr4S8", "space_group": "F-43m", "property": "core-level shift in X-ray photoemission", "of": {"line": "Cr 2p", "reference": "chromium, in space group 229"}, "method": {"name": "r²SCAN without spin–orbit coupling, with a core electron taken out of one atom in a supercell of 56 atoms, and the valence electrons relaxed (ΔSCF). Our own script subtracts the reference crystal's result", "program": "VASP 6.6.1, with our DFT code and pydefect 0.10.1 for a charged supercell's images", "known_error": "Our only tests on magnets were ten lines of Fe, Co, Ni, NiO, Co₃Sn₂S₂, CuBi₂O₄ and VN (to which r²SCAN gives moments), of which divalent Cu's lay 1.5 eV below the measured one, and the others from 0.7 below to 0.4 above, while in ionic oxides without moments most lines were about 1 eV too high."}, "notes": ["The hole leaves the supercell charged. The screening part includes a correction of +0.19 eV for its periodic images, with the electrons' permittivity of 10.5 to 10.8 that our DFT code gives in PBEsol+U.", "Counted from the valence band's top, as the known error's measurements of such crystals are too, a shift tells as much of that top as of the atom's charge. Counted from the Fermi level, as most spectra are, the line would lie higher by up to that top's real distance from the conduction band. The top is r²SCAN's, whose error differs between kinds of state, so a small shift between two crystals with unlike tops may be the functional's.", "A positive shift is a higher binding energy than the reference's. The initial-state part is from the level's depth in the ground state, and the screening part is positive where the hole is screened less well than in the reference. Satellites, vibrations and surfaces are left out.", "The level's depth is from the crystal's own cell, and the screening part from two runs of the supercell with the same settings, with the hole and without. There the hole's atom is a species of its own, and the others may have softer PAW files.", "The reference was calculated at its measured structure.", "The remaining notes are on the crystal's structure and ground state.", "r²SCAN can choose the wrong magnetic order, or give one to a crystal that really has none."], "caution": "The crystal's structure or ground state is in some doubt; see the notes after the results.", "values": {"binding_energy_from_the_valence_band_top_eV": 574.23, "binding_energy_shift_eV": -0.03, "initial_state_part_eV": -0.99, "screening_part_eV": 0.95, "counted_from": "the valence band's top", "reference_counted_from": "the Fermi level"}, "structure": {"cell": {"a": 10.073}, "sites": [["Cu", "4a", 0, 0, 0], ["In", "4c", 0.25, 0.25, 0.25], ["Cr", "16e", 0.6304, 0.6304, 0.6304], ["S", "16e", 0.3897, 0.3897, 0.3897], ["S", "16e", 0.8676, 0.8676, 0.8676]], "relaxed_in": "r²SCAN", "starting_structure": "a calculated one from the Materials Cloud three-dimensional crystals database, as copied in the data set Massive Atomic Diversity"}, "ground_state": {"method": "r²SCAN", "program": "our DFT code", "energy_above_hull_meV_per_atom": 0, "magnetic_order": "antiferromagnetic"}, "notes_on_the_results": {"notes": ["The spins were started in the crystal's antiferromagnetic order. The reference, chromium, is calculated with no moments allowed, so any shift includes what the moments themselves do. The calculated moment on Cr, if it is real, would split the line into a multiplet. That is left out, since the level is averaged over both spins, so a spectrum's tallest peak may lie elsewhere. The hole changes its atom's valence moment from 2.7 to 3.4 μB. A real line then has satellites, and this is the energy of its best screened part.", "The remaining notes are on the crystal's structure and ground state.", "In its magnetic order, a distortion strains the crystal by up to 0.3% and shifts atoms by up to 0.01 Å, which is averaged out in the structure that is given.", "Without a U, the gap in r²SCAN of a compound with moments on an open d shell can be several times too narrow."]}, "run_times": {"this_property": ["Our DFT code, PBEsol+U DFPT permittivity and Born charges with their ground state (28 atoms, 64 k-points, further k-points of its own for the field's response, spin-polarised): 78 s on 16 vCPUs (AMD EPYC).", "pydefect, image-charge correction: 2 s on 4 vCPUs (Intel Xeon).", "Its runs, timed or not, include those on its reference."]}}